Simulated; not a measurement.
{"formula": "La9In3C2", "space_group": "P-3m1", "property": "magnetic ground state among collinear orders", "method": {"name": "r²SCAN", "program": "dft", "known_error": "On metals with no moment on V to Ni or in an f shell in our tests, it told rightly whether a magnet has a net moment or is an antiferromagnet in 4 of 7, gave moments to 7 of 18 that have no magnetic order, and made weak magnets' moments several times too large. Its competing phases and elements may have used any of our builds. Put on one zero, their energies agreed within 0.13 meV per atom in nine of ten, but about one magnetic run in fifty ended in another state."}, "notes": ["The moments are spins alone, and a site's is that within a sphere whose radius is about 0.4 of its atom's shortest bond.", "A label such as La2 counts that element's sites, in the structure's order.", "The polarisation is averaged over about 0.1 eV.", "r²SCAN can give a metal moments that are too large, or that the real one lacks, and can choose the wrong order."], "caution": "Some of these results are doubtful; see the notes after them.", "values": {"magnetic_order": "ferromagnetic", "kind_of_order_is_decided_in_this_method": false, "net_moment_μB_per_formula_unit": 1.26, "magnetisation_T": 0.035, "site_moments_μB": {"La2": 0.04}, "spin_polarisation_at_fermi_level_percent": 7, "list_of_orders": [{"order": "parallel spins", "energy_meV_per_magnetic_atom": 0}, {"order": "no moments", "energy_meV_per_magnetic_atom": 31}]}, "structure": {"cell": {"a": 7.339, "c": 9.027}, "sites": [["La", "3e", 0.5, 0, 0], ["La", "6i", 0.1707, 0.8293, 0.329], ["In", "1a", 0, 0, 0], ["In", "2d", "1/3", "2/3", 0.6665], ["C", "2d", "1/3", "2/3", 0.1808]], "relaxed_in": "r²SCAN", "starting_structure": "a calculated one from the Alexandria database"}, "ground_state": {"method": "r²SCAN", "program": "dft", "energy_above_hull_meV_per_atom": 0}, "notes_on_the_results": {"notes": ["By their coarse meshes of k-points, the list's energies can be several meV off.", "The magnetic order is undecided, since a rougher run with opposed spins, which are slight within the atomic spheres, ended near or below parallel spins and wasn't followed up. The values are for the lowest of the other states.", "No state is clearly lower than this one, of those found from seven collinear starts. The list's distances and energies, per magnetic atom, are from rougher runs with fewer k-points, on the structure relaxed from parallel spins. With the two compared states relaxed and with the full k-points, the best other state lies 28 meV per magnetic atom higher. Most of the moment lies outside the spheres of the atoms that count as magnetic, so these energies aren't couplings between those atoms' spins. One rougher run, whose opposed spins are slight within the atomic spheres, ended 0.3 meV per magnetic atom above parallel spins, and isn't counted among the other states. So parallel spins may lead by less or not at all. The atoms that count as magnetic here are 2/3 of the La."]}}